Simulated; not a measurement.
{"formula": "Ni2Ta9Se6", "space_group": "P-62m", "property": "electric field gradients and quadrupole couplings", "method": {"name": "r²SCAN", "program": "dft", "known_error": "In our tests on 74 crystals, 83 quadrupole couplings of various elements lay typically 10% from the measured ones, and within 25% four times in five, though small ones can be far off."}, "notes": ["Spin–orbit coupling is left out, which can move the gradients at and beside Ta. In our tests it moved some heavy elements' by next to nothing, and Bi's in Bi₂Se₃ by over half."], "caution": "Some of these results are doubtful; see the notes after them.", "values": {"sites": null}, "structure": {"cell": {"a": 10.368, "c": 3.463}, "sites": [["Ni", "2c", "1/3", "2/3", 0], ["Ta", "3f", 0.4555, 0, 0], ["Ta", "6k", 0.2034, 0.7319, 0.5], ["Se", "3f", 0.7124, 0, 0], ["Se", "3g", 0.264, 0, 0.5]], "relaxed_in": "r²SCAN", "starting_structure": "a guess, made by putting other elements into another crystal's structure, and relaxing or resizing it with learned potentials"}, "ground_state": {"method": "r²SCAN", "program": "dft", "energy_above_hull_meV_per_atom": 27, "magnetic_order": "none"}, "notes_on_the_results": {"notes": ["The gradients are for atoms at rest. Vzz is the tensor's principal value of largest size, in 10²¹ V/m², and η its asymmetry. C_Q is the size of eQVzz/h, for ⁶¹Ni, which has spin 3/2 and Q = +162 mb (Stone, IAEA, INDC(NDS)-0833, 2021). A site's number counts its element's sites in the structure's order. None is given as a value, since a gradient at Ni didn't settle.", "The gradient at Ni didn't settle, since its Vzz of about −1.02 changes by 0.34 on a coarser mesh of k-points.", "Vzz at other sites: Ta1 −10.2, Ta2 −12.5, Se1 +2.11, Se2 +3.79.", "At another element's site that isn't called unsure, a coarser mesh of k-points may change the gradient by up to a quarter, or by 0.04 × 10²¹ V/m² where it is small."]}, "run_times": {"this_property": ["r²SCAN single point with electric field gradients (17 atoms, 648 k-points): 27 s on 16 vCPUs (AMD EPYC).", "r²SCAN single point with electric field gradients (17 atoms, 350 k-points): 2.1 min on 4 vCPUs (Intel Xeon).", "Together these used 16 vCPU-minutes."]}}